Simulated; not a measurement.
{"material": "amorphous Si₀.₇Al₀.₃O₀.₇₄N₀.₇₄ on SiGe₃", "family": "amorphous insulators on silicon, germanium and other cubic channels", "design": {"channel": "SiGe3", "host": "Si", "guest": "Al", "share": 0.3, "nitrogen": 0.5}, "what": "one cell of amorphous Si₀.₇Al₀.₃O₀.₇₄N₀.₇₄", "formula": "Al15N37O37Si35", "method": "Quenched from the melt with the learned potential PET-MAD, which also gave the vibrations, and relaxed with its cell in r²SCAN (our DFT code). The gap with vibrations is from one snapshot, so its difference from the gap at rest is noisy. A gap is at Γ. It passes over one filled level for every 20 anions, and up to as many empty ones that are spread over fewer than ten atoms. The optical permittivity is from r²SCAN in VASP.", "check_against_measurements": {"summary": "This method failed its check, against internal photoemission from one group on 12 channels and photoemission from seven groups on silicon. Between channels, a change in the insulator's conduction edge over the channel's valence edge was 0.68 eV off (root mean square), where 0.5 was allowed and predicting no change gives 0.70. A change of insulator was 0.69 eV off for electrons, against 0.64, and 0.87 for holes, against 0.92. Without silica, both were about twice as far off as predicting no change. Against internal photoemission, the conduction edges of insulators other than silica lay 0.5 eV too low on silicon, on average, and 0.5 eV too high on germanium. Barriers for holes were 0.7 eV too high on average, and Al₂O₃'s and HfO₂'s on silicon 0.9 to 2.3 eV too high. Nine of the alloy channels weren't compared, SiGe among them. The channel's gap, which the barrier for electrons subtracts, is unchecked, as are the density, the permittivity and the bonds.", "properties": {}}, "caveats": ["By our own rule, a cell is partly crystallised if its cations' strongest Bragg peak is over half a perfect crystal's. Glassy ones have 0.15 to 0.4 of it, and some lie between.", "The hybrid's gaps of these glasses can miss those of real films by about 2 eV either way. Silica's is 9.9 eV against a measured 8.9 (Afanas'ev and Stesmans, 2000)."], "quench_ps": 13.8, "partly_crystallised": false, "density_g_cm3": 2.72, "optical_permittivity_zz": 3.065, "gap_ev": {"r2scan": 3.773, "hse06": 4.692, "dielectric_dependent_pbe0": 6.124, "dielectric_dependent_pbe0_with_vibrations": 5.758}, "cations": {"Al": {"anions_around": 4.533, "median_bond_angstrom": 1.874}, "Si": {"anions_around": 3.971, "median_bond_angstrom": 1.699}}, "largest_force_left_ev_angstrom": 0.031, "structure_from_learned_potential": {"lattice_angstrom": [[11.547, 0.0, 0.0], [0.0, 11.547, 0.0], [0.0, 0.0, 11.547]], "sites_fractional": [["Si", 0.5118, 0.3345, 0.823], ["N", 0.5503, 0.2155, 0.7408], ["N", 0.4304, 0.8978, 0.0847], ["O", 0.0754, 0.7726, 0.9296], ["N", 0.957, 0.3734, 0.0785], ["O", 0.2754, 0.0596, 0.4745], ["N", 0.1017, 0.8073, 0.7153], ["Si", 0.1841, 0.2642, 0.3591], ["N", 0.7521, 0.3592, 0.3604], ["O", 0.0501, 0.7551, 0.2962], ["O", 0.4322, 0.0642, 0.8856], ["N", 0.4287, 0.6573, 0.4133], ["N", 0.6195, 0.3651, 0.9192], ["N", 0.6807, 0.803, 0.048], ["Si", 0.524, 0.5901, 0.7989], ["N", 0.2637, 0.7098, 0.0793], ["Si", 0.7693, 0.7131, 0.4672], ["Si", 0.1257, 0.4605, 0.7563], ["Si", 0.8477, 0.2368, 0.3787], ["Si", 0.0275, 0.4341, 0.1881], ["O", 0.2417, 0.3893, 0.7292], ["Si", 0.2143, 0.1356, 0.5781], ["Si", 0.3624, 0.807, 0.4325], ["Al", 0.2144, 0.7444, 0.239], ["Si", 0.9941, 0.8634, 0.3753], ["Si", 0.9635, 0.4413, 0.9461], ["Si", 0.4785, 0.2176, 0.616], ["O", 0.1828, 0.1976, 0.8494], ["N", 0.9051, 0.6409, 0.7159], ["Al", 0.0266, 0.6831, 0.8084], ["Al", 0.4003, 0.608, 0.0735], ["Si", 0.0178, 0.1016, 0.2384], ["O", 0.6668, 0.3604, 0.1481], ["O", 0.9511, 0.1814, 0.8857], ["Si", 0.5475, 0.9788, 0.5401], ["Si", 0.3814, 0.1342, 0.4107], ["Al", 0.3387, 0.9611, 0.1985], ["N", 0.1467, 0.2597, 0.5106], ["O", 0.9509, 0.5066, 0.3008], ["O", 0.1355, 0.1438, 0.3053], ["Si", 0.5364, 0.1326, 0.2074], ["N", 0.9019, 0.1953, 0.2509], ["Al", 0.1166, 0.6466, 0.0181], ["N", 0.26, 0.7383, 0.5208], ["Si", 0.7967, 0.9746, 0.4709], ["O", 0.2928, 0.1302, 0.0555], ["Al", 0.0646, 0.1273, 0.7898], ["N", 0.8538, 0.8379, 0.4224], ["O", 0.8245, 0.971, 0.6205], ["N", 0.6457, 0.6766, 0.4032], ["Si", 0.7197, 0.4774, 0.9019], ["Si", 0.4033, 0.1656, 0.9767], ["O", 0.0716, 0.3961, 0.8684], ["Al", 0.8427, 0.137, 0.6302], ["Al", 0.6216, 0.6583, 0.0437], ["N", 0.2131, 0.6009, 0.3301], ["O", 0.7715, 0.1822, 0.7547], ["N", 0.4696, 0.8608, 0.5109], ["O", 0.5716, 0.2318, 0.3004], ["Si", 0.1313, 0.7821, 0.5754], ["O", 0.2128, 0.9297, 0.0963], ["O", 0.3445, 0.49, 0.1542], ["Si", 0.0229, 0.316, 0.5696], ["Si", 0.8289, 0.2457, 0.8648], ["N", 0.3293, 0.2685, 0.3864], ["O", 0.1484, 0.5922, 0.7892], ["N", 0.3866, 0.2896, 0.8924], ["O", 0.1051, 0.9962, 0.8804], ["Si", 0.2243, 0.4951, 0.221], ["Al", 0.5428, 0.7169, 0.5459], ["O", 0.0525, 0.6572, 0.5236], ["O", 0.9855, 0.5837, 0.9466], ["O", 0.991, 0.9748, 0.2957], ["N", 0.031, 0.1062, 0.0949], ["O", 0.4129, 0.0789, 0.2762], ["Si", 0.7193, 0.8866, 0.6815], ["O", 0.2766, 0.4902, 0.5235], ["O", 0.4974, 0.6684, 0.6849], ["Al", 0.1585, 0.0618, 0.0202], ["O", 0.4799, 0.4587, 0.7655], ["Si", 0.5421, 0.6131, 0.321], ["N", 0.1083, 0.5485, 0.1411], ["N", 0.4931, 0.1129, 0.5089], ["Si", 0.6281, 0.3606, 0.2833], ["O", 0.2811, 0.8533, 0.8847], ["N", 0.4933, 0.6244, 0.9437], ["O", 0.973, 0.2162, 0.6613], ["Si", 0.9553, 0.5729, 0.5991], ["N", 0.9297, 0.3373, 0.461], ["Si", 0.7167, 0.8718, 0.9288], ["O", 0.0752, 0.8791, 0.4885], ["N", 0.3011, 0.8548, 0.3095], ["Al", 0.9165, 0.2162, 0.0865], ["N", 0.6791, 0.5749, 0.794], ["N", 0.6504, 0.9973, 0.9297], ["Si", 0.7645, 0.6785, 0.7357], ["O", 0.551, 0.4712, 0.3178], ["O", 0.6612, 0.9566, 0.4551], ["N", 0.7141, 0.7513, 0.6058], ["N", 0.8287, 0.1203, 0.4697], ["N", 0.326, 0.2066, 0.6525], ["O", 0.4768, 0.3432, 0.5557], ["O", 0.1297, 0.0663, 0.6615], ["O", 0.7711, 0.2167, 0.0028], ["Si", 0.285, 0.2666, 0.7881], ["Al", 0.5651, 0.0632, 0.8097], ["N", 0.8525, 0.5774, 0.4869], ["Si", 0.8558, 0.4522, 0.4052], ["Al", 0.0538, 0.6159, 0.3632], ["O", 0.5263, 0.6441, 0.1783], ["Al", 0.3274, 0.3507, 0.5313], ["N", 0.0322, 0.45, 0.6359], ["N", 0.6007, 0.9711, 0.6795], ["Si", 0.6391, 0.2811, 0.0369], ["O", 0.729, 0.5535, 0.0187], ["N", 0.1435, 0.3758, 0.2683], ["Si", 0.2957, 0.6072, 0.4575], ["Si", 0.3116, 0.8438, 0.0223], ["Al", 0.5831, 0.9337, 0.072], ["O", 0.6159, 0.0216, 0.1938], ["N", 0.5208, 0.1954, 0.0718], ["Si", 0.1475, 0.8662, 0.8406], ["N", 0.7643, 0.8151, 0.8042], ["N", 0.8422, 0.3968, 0.8713]]}, "structure_after_r2scan": {"lattice_angstrom": [[11.914, 0.04, 0.125], [0.04, 11.43, -0.007], [0.125, -0.007, 11.2]], "sites_fractional": [["Si", 0.5089, 0.3363, 0.8273], ["N", 0.5484, 0.2171, 0.7418], ["N", 0.4292, 0.8955, 0.0749], ["O", 0.0764, 0.7726, 0.9356], ["N", 0.9496, 0.3751, 0.0812], ["O", 0.2765, 0.0579, 0.4802], ["N", 0.096, 0.801, 0.7144], ["Si", 0.1843, 0.2628, 0.3613], ["N", 0.7609, 0.3607, 0.3604], ["O", 0.0542, 0.7552, 0.2864], ["O", 0.4322, 0.0662, 0.8884], ["N", 0.4275, 0.6581, 0.411], ["N", 0.6169, 0.3651, 0.92], ["N", 0.6776, 0.8024, 0.0552], ["Si", 0.5273, 0.592, 0.7957], ["N", 0.27, 0.7055, 0.0684], ["Si", 0.7673, 0.7119, 0.4614], ["Si", 0.1206, 0.4608, 0.7655], ["Si", 0.8533, 0.2367, 0.3755], ["Si", 0.0349, 0.4301, 0.1812], ["O", 0.2342, 0.387, 0.7432], ["Si", 0.216, 0.137, 0.5856], ["Si", 0.3623, 0.8123, 0.4271], ["Al", 0.2179, 0.7517, 0.2289], ["Si", 0.9906, 0.8611, 0.3671], ["Si", 0.9503, 0.4454, 0.9471], ["Si", 0.4715, 0.2186, 0.6199], ["O", 0.1839, 0.191, 0.8714], ["N", 0.9026, 0.6448, 0.7155], ["Al", 0.0143, 0.6864, 0.8167], ["Al", 0.4037, 0.6072, 0.0712], ["Si", 0.0221, 0.1031, 0.2365], ["O", 0.6665, 0.3625, 0.1508], ["O", 0.9444, 0.1832, 0.8961], ["Si", 0.5479, 0.9798, 0.5372], ["Si", 0.3794, 0.1325, 0.4131], ["Al", 0.3372, 0.9727, 0.1852], ["N", 0.152, 0.2658, 0.5199], ["O", 0.9619, 0.5077, 0.2982], ["O", 0.1275, 0.142, 0.3191], ["Si", 0.5412, 0.1311, 0.2165], ["N", 0.9054, 0.1919, 0.2447], ["Al", 0.1317, 0.6349, 0.9962], ["N", 0.2568, 0.7433, 0.5157], ["Si", 0.7952, 0.9746, 0.4656], ["O", 0.3052, 0.1232, 0.0744], ["Al", 0.0628, 0.1292, 0.8009], ["N", 0.8521, 0.8372, 0.4142], ["O", 0.8207, 0.9696, 0.6203], ["N", 0.6441, 0.6769, 0.401], ["Si", 0.7148, 0.4769, 0.8991], ["Si", 0.4096, 0.166, 0.9872], ["O", 0.057, 0.3906, 0.8705], ["Al", 0.8472, 0.1345, 0.6302], ["Al", 0.6195, 0.6583, 0.0446], ["N", 0.2177, 0.6025, 0.3206], ["O", 0.7716, 0.1797, 0.7552], ["N", 0.4704, 0.8638, 0.5029], ["O", 0.582, 0.2291, 0.3104], ["Si", 0.1275, 0.7829, 0.5692], ["O", 0.2172, 0.929, 0.0858], ["O", 0.3489, 0.484, 0.1477], ["Si", 0.0246, 0.318, 0.5727], ["Si", 0.8239, 0.2463, 0.8665], ["N", 0.3251, 0.2657, 0.3858], ["O", 0.1445, 0.5899, 0.8208], ["N", 0.3852, 0.2917, 0.9029], ["O", 0.1009, 0.9938, 0.8821], ["Si", 0.2283, 0.4908, 0.211], ["Al", 0.5428, 0.7199, 0.5391], ["O", 0.0524, 0.6564, 0.5164], ["O", 0.9717, 0.5872, 0.9476], ["O", 0.9903, 0.973, 0.2851], ["N", 0.0499, 0.1176, 0.0926], ["O", 0.4178, 0.0786, 0.2781], ["Si", 0.7161, 0.8874, 0.6813], ["O", 0.2726, 0.4941, 0.5245], ["O", 0.4998, 0.6714, 0.6808], ["Al", 0.1718, 0.0698, 0.0131], ["O", 0.4789, 0.4607, 0.7672], ["Si", 0.5422, 0.6103, 0.3225], ["N", 0.1191, 0.5367, 0.1234], ["N", 0.4883, 0.1134, 0.5106], ["Si", 0.6357, 0.3595, 0.2914], ["O", 0.2773, 0.8528, 0.8712], ["N", 0.4983, 0.6282, 0.9423], ["O", 0.9726, 0.2164, 0.6655], ["Si", 0.9547, 0.5762, 0.5961], ["N", 0.9355, 0.3363, 0.46], ["Si", 0.7113, 0.872, 0.9323], ["O", 0.0677, 0.8795, 0.4836], ["N", 0.3023, 0.8619, 0.3019], ["Al", 0.9272, 0.2134, 0.0762], ["N", 0.6777, 0.5729, 0.7864], ["N", 0.6466, 0.9984, 0.9326], ["Si", 0.7642, 0.6788, 0.7335], ["O", 0.5558, 0.4678, 0.3285], ["O", 0.6631, 0.96, 0.4524], ["N", 0.7144, 0.7525, 0.6035], ["N", 0.8313, 0.1198, 0.4676], ["N", 0.3232, 0.2036, 0.6639], ["O", 0.4625, 0.3449, 0.5585], ["O", 0.1293, 0.07, 0.6689], ["O", 0.7669, 0.2155, 0.0046], ["Si", 0.2831, 0.2648, 0.8027], ["Al", 0.5631, 0.0632, 0.8117], ["N", 0.8513, 0.578, 0.4861], ["Si", 0.8635, 0.4527, 0.4024], ["Al", 0.0636, 0.6156, 0.3538], ["O", 0.5244, 0.6391, 0.178], ["Al", 0.3185, 0.3516, 0.5338], ["N", 0.0351, 0.4557, 0.6385], ["N", 0.5986, 0.9689, 0.6797], ["Si", 0.6402, 0.2801, 0.0396], ["O", 0.7253, 0.5542, 0.0182], ["N", 0.1473, 0.3729, 0.2648], ["Si", 0.2958, 0.61, 0.4529], ["Si", 0.3149, 0.8416, 0.0111], ["Al", 0.5771, 0.9297, 0.0762], ["O", 0.6129, 0.0153, 0.2007], ["N", 0.5247, 0.1956, 0.0783], ["Si", 0.1441, 0.8635, 0.8397], ["N", 0.7636, 0.8161, 0.8059], ["N", 0.8359, 0.3974, 0.869]]}, "run_times": ["r²SCAN and HSE06 on the channel's crystal in our DFT code (8 atoms): 227 s on 16 vCPUs (AMD EPYC).", "melt, quench and vibrations of the glass with PET-MAD, 6 runs (124 atoms): 2,562 to 3,800 s each on 4 vCPUs (AMD EPYC).", "r²SCAN relaxation of the glass in our DFT code, 6 runs (124 atoms): 82 to 322 s each on 16 vCPUs (AMD EPYC, Intel Xeon).", "levels of the glass in our DFT code, once with HSE06 and twice with dielectric-dependent PBE0, 6 runs (124 atoms): 240 to 288 s each on 16 vCPUs (AMD EPYC).", "melt and quench of the insulator on the channel with PET-MAD, 10 runs (257 atoms): 611 to 1,524 s each on 16 vCPUs (AMD EPYC, Intel Xeon).", "r²SCAN relaxation of the stack in our DFT code, 10 runs (257 atoms): 231 to 495 s each on 16 vCPUs (AMD EPYC, Intel Xeon)."]}